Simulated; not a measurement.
{"formula": "La4C2Se", "space_group": "R-3m", "property": "optical response and colour of a metal", "method": {"name": "r²SCAN+rVV10", "program": "dft", "known_error": "In our tests on 21 metals, its reflectance near 633 nm missed the measured one by 4 percentage points in the median, but by 19 to 28 in copper, TiN and AuAl₂, and in an earlier test by 38 in VN."}, "notes": ["The spectrum is that of independent particles, without local fields or spin–orbit coupling. The free electrons' damping isn't calculated, but taken as 0.1 eV. The transitions between bands are smeared by 0.1 eV, and their lifetimes, which would smooth peaks and dips, are left out.", "A reflectance is a flat surface's at normal incidence, and the colour is that of its mirror reflection in daylight. They and ε are means over polarisations. The film is free-standing and has that mean ε, and the sunlight is AM1.5G. The sphere is far smaller than the wavelength, and a value for a range is a mean over photon energy.", "Local fields would change ε most for light polarised perpendicular to its layers. r²SCAN+rVV10 misplaces the f levels of La, so the transitions from or to them are unreliable.", "The lowest plasmon is taken as the first energy at which ε₁ rises through zero with an ε₂ under 2, or under 5 if that zero is sharp. The strongest peak of energy loss can lie far higher. Over 8 eV ε₁ often grazes zero, so the plasmon can be many eV wide, and another zero could have counted. Its energy hasn't been tested against measurement."], "values": {"unscreened_plasma_energy_of_free_electrons_eV": 2.61, "least_unscreened_plasma_energy_over_polarisations_eV": 1.56, "polarisation_of_plasmon_and_onset": "across c", "lowest_plasmon_eV": 10.87, "interband_onset_eV": null, "reflectance_percent": {"450 nm": 31, "550 nm": 44, "633 nm": 40, "650 nm": 40}, "permittivity_at_633_nm": {"ε1": 7.7, "ε2": 13}, "interband_ε2": {"0.5 eV": 26, "0.75 eV": 8.0, "1 eV": 4.6, "1.25 eV": 4.7, "1.5 eV": 9.3, "2 eV": 13, "3 eV": 7.6, "5 eV": 6.8}, "colour_CIELAB": {"L*": 71, "a*": -8, "b*": 12, "C*": 14}, "sunlight_absorbed_by_an_opaque_piece_percent": 61, "daylight_through_a_10_nm_film_percent": 34, "width_of_hyperbolic_range_eV": 0.0, "absorption_of_a_small_sphere_in_water_um2_per_um3": {"400 to 700 nm": 18, "700 to 1350 nm": 6.4}, "mean_interband_ε2_from_800_to_2500_nm": 8.4}, "structure": {"cell": {"a": 3.904, "c": 42.129}, "sites": [["La", "6c", 0, 0, 0.1173], ["La", "6c", 0, 0, 0.2848], ["C", "6c", 0, 0, 0.4199], ["Se", "3a", 0, 0, 0]], "relaxed_in": "r²SCAN+rVV10", "starting_structure": "a calculated one from the Alexandria database"}, "ground_state": {"method": "r²SCAN+rVV10", "program": "dft", "energy_above_hull_meV_per_atom": 42, "magnetic_order": "none"}, "notes_on_the_results": {"notes": ["The free electrons' plasma energy is 2.61 eV (3.0 across c and 1.6 along c). The plasmon is given for light polarised across c, where the crystal conducts best. That polarisation's ε₁ first rises through zero at 0.95 eV, but with an ε₂ of 6.0 that is too damped to count as a plasmon. The lowest zero that is sharp, or has little loss, is the plasmon at 10.87 eV.", "Up to 8 eV, the mean ε₂ of the transitions between bands has local peaks of 14 at 2.2 eV and 8.0 at 5.2 eV. For light polarised across c, the ε₂ of the transitions between bands is already over 1 at 0.3 eV, the lowest energy that is looked at, so no onset is given. A clear window, in which it stays under 1 just above the plasmon, is looked for only where the plasmon lies under 5 eV.", "Between 0.5 and 5 eV, a small sphere of it in water absorbs with its most prominent peak at 4.24 eV, where its cross-section for each volume is 46 μm² per μm³ and ε is 0.61 + 5.8i for the polarisation that absorbs most. The sphere's plasmon needs ε₁ near −3.5 and a small ε₂.", "From 6.53 eV to 6.79 eV, ε₁ is negative for one polarisation and positive for another, and that is the widest of several such stretches. But to count as hyperbolic it has to be larger in size than ε₂ in both, and no such range is 0.05 eV wide. Within that stretch it comes nearest at 6.64 eV, where ε is 0.99 + 6.7i across c and −0.96 + 7.1i along c."]}, "run_times": {"this_property": ["r²SCAN+rVV10 single point with independent-particle optics (7 atoms, 361 k-points, 135 bands, k·p interpolation between the k-points): 69 s on 4 vCPUs (AMD EPYC)."]}}